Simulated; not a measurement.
{"formula": "Au6Ge2Bi", "space_group": "C2/m", "property": "Mössbauer parameters", "of": {"nucleus": "197Au"}, "method": {"name": "r²SCAN", "program": "dft", "known_error": "Those of linear gold(I) were 11 to 38% too small, and those of square-planar gold(III) up to 1.9 mm/s off, most of all where the measured one is near zero."}, "notes": ["Spin–orbit coupling is left out, which can move the gradients at and beside Au and Bi. In our tests it moved some heavy elements' by next to nothing, and Bi's in Bi₂Se₃ by over half.", "The line was fitted to shifts from −1.47 to +2.45 mm/s, so one outside that range may be further off."], "values": {"sites": {"Au1": {"isomer_shift_mm_per_s": null, "quadrupole_splitting_mm_per_s": 0.76, "Vzz_1e21_V_per_m2": 7.04, "asymmetry": 0.27, "Vzz_axis": "along c (towards a neighbouring Au)"}, "Au2": {"isomer_shift_mm_per_s": null, "quadrupole_splitting_mm_per_s": 0.95, "Vzz_1e21_V_per_m2": 8.83, "asymmetry": 0.25, "Vzz_axis": "at 66° to its shortest bond (to Ge)"}, "Au3": {"isomer_shift_mm_per_s": null, "quadrupole_splitting_mm_per_s": 0.98, "Vzz_1e21_V_per_m2": 8.54, "asymmetry": 0.74, "Vzz_axis": "at 72° to its shortest bond (to Ge)"}}}, "structure": {"cell": {"a": 10.864, "b": 3.956, "c": 8.733, "beta": 101.97}, "sites": [["Au", "4i", 0.024, 0, 0.6683], ["Au", "4i", 0.2861, 0, 0.904], ["Au", "4i", 0.2951, 0, 0.3289], ["Ge", "4i", 0.3675, 0, 0.6313], ["Bi", "2a", 0, 0, 0]], "relaxed_in": "r²SCAN", "starting_structure": "a calculated one from the Alexandria database"}, "ground_state": {"method": "r²SCAN", "program": "dft", "energy_above_hull_meV_per_atom": 78, "magnetic_order": "none"}, "notes_on_the_results": {"notes": ["The parameters are for atoms at rest. Velocities are for the γ ray of 77.3 keV. The splitting has the sign of eQVzz, for the ground level's tabulated quadrupole moment Q of +547 mb (Stone, IAEA, INDC(NDS)-0833, 2021). A site's number counts its element's sites in the structure's order.", "At Au1 the isomer shift comes out as +3.17 mm/s.", "At Au2 the isomer shift comes out as +1.94 mm/s.", "At Au3 the isomer shift comes out as +2.91 mm/s.", "By Löwdin's projections in the DFT code, Au1's d orbitals hold 9.64 electrons, and dxy + dx²−y² − (dxz + dyz)/2 − dz² is −0.05, with z along the axis of Vzz; Au2's d orbitals hold 9.70 electrons, and dxy + dx²−y² − (dxz + dyz)/2 − dz² is 0.00, with z along the axis of Vzz; Au3's d orbitals hold 9.65 electrons, and dxy + dx²−y² − (dxz + dyz)/2 − dz² is −0.01, with z along the axis of Vzz. These counts move charge from anions to cations, so they compare only between sites with like neighbours, and to about 0.03 electron. A positive imbalance makes Vzz more positive, but uneven p orbitals, which aren't counted, often outweigh it.", "The isomer shift is against a source in Pt, from the density at the nucleus by a straight line that is fitted to the measured shifts of 12 sites. It misses those by nearly a fifth of their range, so the shift isn't given as a value."]}, "run_times": {"this_property": ["r²SCAN single point with electric field gradients (9 atoms, 2,420 k-points): 43 s on 16 vCPUs (Intel Xeon).", "r²SCAN single point with electric field gradients on a coarser k-mesh as a check (9 atoms, 1,296 k-points): 56 s on 16 vCPUs (Intel Xeon).", "r²SCAN single point (9 atoms, 540 k-points): 17 s on 16 vCPUs (AMD EPYC).", "Together these used 31 vCPU-minutes."]}}